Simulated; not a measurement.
{"film": "amorphous In–Ga–Zn oxide (In:Ga:Zn = 2:3:1)", "defect": "one added H", "method": "Plane-wave PAW DFT in VASP 6.6.1, with the potentials In_d, Ga_d_GW, Zn, O and H, at 450 eV, in a periodic amorphous cell of about 72 metal atoms, made self-consistent at the one k-point (¼, ¼, ¼). Each run begins with a rough one in PBEsol, which in a charged cell gives a BRMIX warning, as it starts from neutral atoms. Every run is a single point at a structure that r²SCAN relaxed in our DFT code, in a cell that a learned potential had quenched. A defect's structure is a minimum from a search about one site. It needn't be the lowest there, nor its charge the stable one. The cell has one defect for about 100 O, and a uniform background cancels any charge. Its O are matched to the perfect film's by the least movement, which also names any vacant site, and a distance from the defect is from the nearest of that site and its H. r²SCAN and LAK are meta-GGAs, and HSE06 is a screened hybrid. A quadrupole coupling, as NMR sees it, is C_Q = eQV_zz/h, where V_zz is the largest principal value in size of the electric field gradient at the nucleus, with the atoms at rest and no spin. η is that tensor's asymmetry, from 0 to 1, and near 1 the sign of C_Q means little. Q is 2.85783 for ²H, −25.58 for ¹⁷O, 772 for ¹¹⁵In, 107 for ⁷¹Ga and 122 for ⁶⁷Zn, in mb (Pyykkö, Mol. Phys. 116, 1328, 2018), the last good to 8%. The cores are frozen, so their polarisation is left out. The atoms described are any H, any hydroxyl's O, the nearest metal to any H on metal and, where electrons are trapped, the nearby metal or pair of metals whose spheres gain most s electrons in r²SCAN. Beside an H, those must also match the metals that hold the electrons in our DFT code. If that leaves no O or no metal, the most changed one is added, which is that within 4 Å whose 1s level the defect moves most, up or down. In, Ga and Zn count as bonded to O within 2.65, 2.35 and 2.5 Å, and to H within 2.45, 2.2 and 2.25, and H to O within 1.3.", "film's_making": "The film is modelled by 8 cubic, periodic and stoichiometric cells of 174 atoms, with no surface and no hydrogen of their own. A learned potential cooled each from a melt, at 10 K/ps from 1,900 to 700 K, at no pressure. r²SCAN relaxed the cells to zero pressure, though a cube keeps a shear stress of about 1 GPa, and aged them: it put a vacancy (neutral, and +2) or a proton at each O, or a hydride beside each metal atom, relaxed, undid that and relaxed again, and kept any form that was over 0.04 eV lower with no O–O or metal–metal bond. A wider search can still find lower ones. A sputtered or ALD film isn't made so, and its structure may differ.", "known_errors": "Against PySCF's r²SCAN with all electrons in 11 small molecules, the gradients at In, Ga and Zn were on average 10 to 12% too small with the usual potentials, and 2 to 4% with semicore ones, which free the next s and p shells. With either they were about 4% too small at O, and 3% too large at H. In four cells of amorphous InGaZnO₄, semicore potentials raised In's by 10%, Ga's by 9% and Zn's by 4%. No value here is corrected for that. In five defects' cells with the usual potentials, a cutoff of 600 eV or four k-points moved an element's in r²SCAN by under 1% on average. No larger cell was tried, and no second code has repeated a film.", "lab_check": "Against seven measured couplings of Zn, Ga and O in crystalline oxides and hydroxides, r²SCAN's median miss was 20%, which misses our bar of 15%, LAK's 20% and HSE06's 18%. r²SCAN's were 20 to 26% too small at three Ga, 43% at the one Zn, and up to 17% too large at three O. With semicore potentials, which we tried afterwards, its median miss was 18%. We found none at In or H, or in a film.", "series": "Quadrupole couplings: added H atoms in amorphous In–Ga–Zn oxide (In:Ga:Zn = 2:3:1)", "cell": {"name": "cell 6, site 103", "atoms_with_no_defect": "In24 Ga36 Zn12 O102", "side_Å": 13.13, "film's_density_g/cm³": 5.81}, "charge": "−1", "hydrogen_is": "a hydroxyl", "atoms_within_4_Å_of_the_defect_or_described_below,_by_their_numbers_in_this_cell,_xyz_in_Å": "H 174: 0.00 0.00 0.00; O 142: -0.40 -0.58 0.69; O 159: 0.50 1.38 -1.01; Zn 65: -1.66 0.59 1.69; Ga 24: -1.27 1.82 -1.42; O 85: 0.24 -1.84 -1.91; In 21: 0.97 -1.33 2.11; In 8: 1.94 -0.15 -1.98; O 106: -2.65 1.06 0.01; O 103: -1.74 0.11 -2.37; Ga 49: -1.55 -1.70 -1.98; O 149: 1.91 -2.71 0.83; O 96: 3.50 -0.40 -0.17; O 131: -0.79 0.49 3.41; In 4: -1.99 -2.73 1.18; O 81: -2.85 -2.12 -0.59; In 13: 1.89 3.00 -0.73; O 82: 2.29 0.07 2.84; O 146: -0.77 -2.35 2.77; Zn 64: 3.35 0.78 1.44; O 161: -1.47 3.46 -0.35; In 17: 0.99 -3.54 -1.05; Zn 66: -3.85 -0.46 -0.49; O 137: -3.11 -0.86 2.20", "about_this_form": ["In r²SCAN this form's highest filled level lies over the conduction edge or within 0.3 eV of it, so in a larger cell the band may take its electrons.", "Its H is bonded as at charge +1, and metals nearby trap the two further electrons. Except in Ga-rich films with no In, such forms nearly always lie over their site's form at +1 in HSE06, even with the Fermi level at the conduction edge."], "nuclei": [{"nucleus": "²H of atom 174", "is": "a hydroxyl's H", "neighbours_(and_how_many_O_each_metal_has)": "nearest O at 0.984 and 1.78 Å; its O has Zn at 1.99 Å (5 O), In at 2.12 Å (5 O)", "C_Q_MHz": {"r²SCAN": 0.233, "LAK": 0.232, "HSE06": 0.234}, "η": {"r²SCAN": 0.07, "LAK": 0.07, "HSE06": 0.07}}, {"nucleus": "¹⁷O of atom 142", "is": "a hydroxyl's O", "neighbours_(and_how_many_O_each_metal_has)": "Zn at 1.99 Å (5 O), In at 2.12 Å (5 O); H at 0.984 Å", "from_the_defect_Å": 0.98, "in_the_perfect_film": "Zn at 1.97 Å (4 O), In at 2.13 Å (5 O), In at 2.26 Å (5 O), In at 2.36 Å (6 O)", "moved_from_there_Å": 0.43, "in_the_perfect_film_in_r²SCAN": {"C_Q_MHz": -1.62, "η": 0.86}, "C_Q_MHz": {"r²SCAN": -5.12, "LAK": -5.31, "HSE06": -5.16}, "η": {"r²SCAN": 0.52, "LAK": 0.45, "HSE06": 0.55}}, {"nucleus": "¹¹⁵In of atom 8", "is": "a metal with a share of the trapped electrons", "neighbours": "O at 2.31, 2.39, 2.41 and 2.45 Å; nearest metal Ga at 3.32 Å", "from_the_defect_Å": 2.78, "in_the_perfect_film": "O at 2.11, 2.11, 2.13, 2.19 and 2.26 Å; nearest metal Ga at 3.21 Å", "moved_from_there_Å": 1.24, "s_electrons_gained_in_r²SCAN": 0.33, "in_the_perfect_film_in_r²SCAN": {"C_Q_MHz": 159, "η": 0.96}, "C_Q_MHz": {"r²SCAN": 143, "LAK": 139, "HSE06": 147}, "η": {"r²SCAN": 0.58, "LAK": 0.63, "HSE06": 0.6}}], "other_atoms_within_4_Å": {"columns": "the atom (and its neighbours), its distance from the defect in Å, C_Q in MHz in the perfect film in r²SCAN, the same here in r²SCAN, LAK and HSE06, and η here in r²SCAN", "rows": ["O 159 (In2Ga, was In2GaZn) 1.78 -1.60 3.92 3.59 4.19 0.65", "Zn 65 (5 O, was 4 O) 2.44 23.7 -26.8 -27.2 -27.7 0.86", "Ga 24 (5 O) 2.64 -20.5 10.7 10.8 -11.3 0.98", "O 85 (In2Ga) 2.66 4.66 5.20 4.72 5.39 0.55", "In 21 (5 O) 2.68 -222 -186 -185 -199 0.40", "O 106 (Ga2Zn2) 2.85 -1.55 -1.68 -1.64 -1.74 0.77", "O 103 (InGa2) 2.94 5.19 6.33 5.97 6.57 0.25", "Ga 49 (4 O) 3.04 25.2 24.1 24.2 25.3 0.65", "O 149 (In2Ga, was In3Ga) 3.42 2.51 3.11 2.88 3.34 0.30", "O 96 (In2GaZn, was InGaZn) 3.53 4.82 1.92 1.81 2.07 0.97", "O 131 (InGaZn) 3.54 4.80 3.78 3.58 3.91 0.87", "In 4 (5 O, was 6 O) 3.58 -233 -311 -309 -326 0.73", "O 81 (In2GaZn) 3.61 1.32 2.24 2.18 2.25 0.81", "In 13 (6 O) 3.62 -296 -240 -239 -252 0.39", "O 82 (InZn2) 3.65 3.78 3.82 3.55 4.00 0.31", "O 146 (In3Ga) 3.71 -2.39 3.10 2.94 3.23 0.95", "Zn 64 (4 O) 3.73 14.7 21.5 21.7 22.0 0.52", "O 161 (InGa2) 3.77 4.94 5.24 5.02 5.37 0.27", "In 17 (6 O) 3.82 62 -85 -82 -94 0.88", "Zn 66 (4 O) 3.90 21.3 15.3 15.5 -15.3 0.98", "O 137 (In2GaZn, was In2Ga) 3.91 4.45 -3.22 -3.05 -3.38 0.24"]}, "run_times": ["r²SCAN ground state, with core levels and field gradients, in VASP, 2 runs (174 to 175 atoms): 623 to 787 s each on 16 vCPUs (AMD EPYC, Intel Xeon).", "LAK ground state, with core levels and field gradients, in VASP (175 atoms): 848 s on 16 vCPUs (Intel Xeon).", "HSE06 ground state, with core levels and field gradients, in VASP (175 atoms): 3,341 s on 16 vCPUs (AMD EPYC)."]}